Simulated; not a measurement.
{"formula": "La8AsTe4S3", "space_group": "R-3m", "property": "optical response and colour of a metal", "method": {"name": "r²SCAN+rVV10", "program": "dft", "known_error": "In our tests on 21 metals, its reflectance near 633 nm missed the measured one by 4 percentage points in the median, but by 19 to 28 in copper, TiN and AuAl₂, and in an earlier test by 38 in VN."}, "notes": ["The spectrum is that of independent particles, without local fields or spin–orbit coupling. The free electrons' damping isn't calculated, but taken as 0.1 eV. The transitions between bands are smeared by 0.1 eV, and their lifetimes, which would smooth peaks and dips, are left out.", "A reflectance is a flat surface's at normal incidence, and the colour is that of its mirror reflection in daylight. They and ε are means over polarisations. The film is free-standing and has that mean ε, and the sunlight is AM1.5G. The sphere is far smaller than the wavelength, and a value for a range is a mean over photon energy. The dip is the lowest clear local minimum from 390 to 750 nm, and its place is only rough.", "r²SCAN+rVV10 misplaces the f levels of La, so the transitions from or to them are unreliable.", "The lowest plasmon is taken as the first energy at which ε₁ rises through zero with an ε₂ under 2, or under 5 if that zero is sharp. The strongest peak of energy loss can lie far higher."], "values": {"unscreened_plasma_energy_of_free_electrons_eV": 2.4, "least_unscreened_plasma_energy_over_polarisations_eV": 1.6, "polarisation_of_plasmon_and_onset": "across c", "lowest_plasmon_eV": 1.9, "interband_onset_eV": null, "width_of_clear_window_above_plasmon_eV": 0.0, "reflectance_percent": {"450 nm": 22, "550 nm": 16, "633 nm": 17, "650 nm": 22}, "permittivity_at_633_nm": {"ε1": 0.73, "ε2": 2.5}, "dip_in_reflectance": {"wavelength_nm": 600, "reflectance_percent": 13}, "interband_ε2": {"0.5 eV": 87, "0.75 eV": 27, "1 eV": 27, "1.25 eV": 11, "1.5 eV": 5.2, "2 eV": 2.4, "3 eV": 5.0, "5 eV": 7.7}, "colour_CIELAB": {"L*": 47, "a*": 2, "b*": -11, "C*": 11}, "sunlight_absorbed_by_an_opaque_piece_percent": 54, "daylight_through_a_10_nm_film_percent": 73, "width_of_hyperbolic_range_eV": 0.19, "absorption_of_a_small_sphere_in_water_um2_per_um3": {"400 to 700 nm": 16, "700 to 1350 nm": 19}, "mean_interband_ε2_from_800_to_2500_nm": 26}, "structure": {"cell": {"a": 8.672, "c": 22.018}, "sites": [["La", "6c", 0, 0, 0.2629], ["La", "18h", 0.1648, 0.8352, 0.5951], ["As", "3a", 0, 0, 0], ["Te", "3b", 0, 0, 0.5], ["Te", "9d", 0.5, 0, 0.5], ["S", "9e", 0.5, 0, 0]], "relaxed_in": "r²SCAN+rVV10", "starting_structure": "a calculated one from the Alexandria database"}, "ground_state": {"method": "r²SCAN+rVV10", "program": "dft", "energy_above_hull_meV_per_atom": 5, "magnetic_order": "none"}, "notes_on_the_results": {"notes": ["The free electrons' plasma energy is 2.40 eV (2.7 across c and 1.6 along c). The plasmon is given for light polarised across c, where the crystal conducts best. That polarisation's ε₁ first rises through zero at 0.28 eV, but with an ε₂ of 69 that is too damped to count as a plasmon. The lowest zero that is sharp, or has little loss, is the plasmon at 1.90 eV. By axis, the lowest plasmons are: 1.90 eV (a zero at 0.28 eV is too damped) across c and none under 8 eV (a zero at 0.26 eV is too damped) along c.", "Up to 8 eV, the mean ε₂ of the transitions between bands has local peaks of 88 at 0.5 eV and 8.3 at 5.3 eV. For light polarised across c, the ε₂ of the transitions between bands is already over 1 at 0.3 eV, the lowest energy that is looked at, so no onset is given. It is over 1 at the plasmon, so no clear window, in which it would stay under 1, opens there.", "At 633 nm, depending on the polarisation, it reflects 15% across c and 20% along c, a contrast of 6 points by the unrounded values.", "Between 0.5 and 5 eV, a small sphere of it in water absorbs with its most prominent peak at 1.67 eV, where its cross-section for each volume is 51 μm² per μm³ and ε is −2.9 + 2.8i for the polarisation that absorbs most. The sphere's plasmon needs ε₁ near −3.5 and a small ε₂.", "From 0.68 eV to 0.87 eV the crystal is hyperbolic: ε₁ is negative for one polarisation and positive for another, and in both larger in size than ε₂. The loss matters least at 0.82 eV, where ε is −35 + 25i across c and 36 + 25i along c. Its lower end is set by the negative ε₁, and just beyond it ε is −54 + 55i across c. Its upper end is set by the positive ε₁, and just beyond it ε is 36 + 37i along c."]}, "run_times": {"this_property": ["r²SCAN+rVV10 single point with independent-particle optics (16 atoms, 5×5×5 k-mesh, 318 bands, k·p interpolation between the k-points): 86 s on 16 vCPUs (AMD EPYC)."]}}